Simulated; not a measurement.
{"property": "adsorption energy", "adsorbate": "SiHMe3", "adsorbate_name": "trimethylsilane", "adsorbate_formula": "C3H10Si", "surface": "bare α-Al₂O₃(0001)", "series": ["Adsorption of trimethylsilyl compounds, Me3SiX, on bare α-Al₂O₃(0001), changing the group X", "Adsorption of the methylsilanes on bare α-Al₂O₃(0001), changing the number of methyl groups", "Adsorption of SiHMe3 on bare oxides, changing the oxide", "Adsorption of SiHMe3 on α-Al₂O₃(0001), changing how the surface is ended"], "definition": "The energy of the slab with one adsorbate, less those of the relaxed clean slab and the free adsorbate, so that a negative one means binding. It has no zero-point, thermal or spin–orbit term.", "method": "Plane-wave PAW DFT, with a dipole correction and Gaussian smearing of 0.01 eV, extrapolated to none. r²SCAN+rVV10 relaxed the slabs at a cutoff of 570 eV with the Γ point. rev-vdW-DF2, RPBE-D3, HSE06-D3 and ωB97M-V are self-consistent single points on those structures, at 510 eV (570 for ωB97M-V). D3 is the dftd3 library's, with zero damping for RPBE and Becke–Johnson damping for HSE06. The free adsorbate is in a box, at Γ, relaxed from a conformer that the learned potential OrbMol chose. The DFT code's cutoffs are the middle of a smooth edge, and its single points have its search for lower electronic states. The slab's runs have no spin, and that with the adsorbate was tested for a magnetic state.", "slab": "The slab was cut from the bulk crystal, with 4 Al–O₃–Al layers, of which the lowest is held. Its back is bare and relaxed. Its cell has 56 Al and 84 O, and one adsorbate on one side, which is 0.73 per nm².", "search": "The learned potential PET-MAD with D3 and another learned potential proposed poses from 240 starts and 48 further moves. DFT took a few steps in 12 trials, and went on to relax 5. The search was for the whole molecule, and didn't look for its reactions, whose products may lie much lower. Starts were put in contact, so a barrier may lie between the gas and a structure here.", "known_errors": "Against 25 measured energies of small molecules on bare MgO, TiO₂ and ZnO, r²SCAN+rVV10 passed our check. It missed them by 0.12 eV on average (20% of their mean), always binding too strongly, and changes between like cases by 0.08 eV (23%). The other methods' errors in the energies were 9% in rev-vdW-DF2, 17% in RPBE-D3, 24% in HSE06-D3 and 19% in ωB97M-V. None of those adsorbates had Si, so this case counts as unchecked. In 76 adsorptions of molecules on silicon and, less often, its oxide and nitride, mostly weak ones, the mean differences from our values corrected to CCSD(T) were 8% (0.05 eV) for r²SCAN+rVV10, 10% for rev-vdW-DF2, 12% for ωB97M-V, 15% for RPBE-D3 and 17% for HSE06-D3. In 70 random cases, two searches that were at least as thorough as this one differed by over 0.05 eV in five (by up to 1.2 eV, or about 50%), and in a sixth only one of them found a minimum with the molecule whole. So a lower structure is missed in a few per cent or more. In 25 cases, 1.3 to 2 times the area moved the energy by 0.02 eV on average (1%), and 0.19 at most. In 27 cases on nine crystalline faces, a slab half as thick again moved it by 0.01 eV on average (1%) and 0.08 at most, but on rutile TiO₂(110) the thickness moved it by up to 0.3 eV (12%).", "adsorption_energy_eV": {"r²SCAN+rVV10": -0.98, "rev-vdW-DF2": -0.88, "RPBE-D3": -0.96, "HSE06-D3": -1.14, "ωB97M-V": -0.97}, "agreement": "The 5 functionals agree on the sign. They span 0.26 eV, or 27% of r²SCAN+rVV10's value.", "lower_product_from_another_start": {"about": "So in r²SCAN+rVV10 the whole adsorbate is at best metastable. The barrier to this wasn't calculated and may be high, and other products may lie lower.", "binding": "It is split into C2H7Si (bonded to the surface's Al and O) and CH3 (bonded to the surface's Al). Within the adsorbate 1 Si–C bond opened. Within the slab 1 Al–O bond opened.", "energy_from_the_same_zero_eV": {"r²SCAN+rVV10": -1.24, "rev-vdW-DF2": -1.1, "RPBE-D3": -1.17, "HSE06-D3": -1.36, "ωB97M-V": -1.29}}, "log10_of_the_desorption_rate_per_s": {"about": "Only an estimate, which takes the binding energy for the barrier. Its prefactor of 1e16 per second is assumed, and could be off by two or three powers of ten. Each 0.1 eV of error in the energy is about another, and r²SCAN+rVV10 mostly binds too strongly, so the true rate is probably higher, and may lie outside the range. A reaction may come first.", "150 °C": {"r²SCAN+rVV10": 4, "range_over_the_functionals": [2, 6]}, "300 °C": {"r²SCAN+rVV10": 7, "range_over_the_functionals": [6, 8]}}, "in_r²SCAN+rVV10": {"geometry": {"about": "A bond here is a distance within 0.4 Å of the sum of two covalent radii, or 0.3 Å with H.", "binding": "1 of its H is bonded to 1 Al of the surface.", "bonds_to_the_surface": {"adsorbate H (which had bonds to 1 Si) to surface Al (which had bonds to 3 O)": {"ang": [1.79], "bond_index_ICOBI": [0.24]}}, "height_of_its_lowest_C_over_the_outermost_Al_and_O_ang": 3.05, "its_most_changed_bonds_free_and_adsorbed_ang": {"Si–H": [[1.492, 1.542]], "Si–C": [[1.87, 1.851], [1.87, 1.853], [1.87, 1.862]]}, "largest_move_in_the_slab_but_for_H_ang": {"Al": 0.26}, "shortest_distance_to_its_periodic_images_ang": 7.88}, "parts_of_the_energy_eV": {"straining_the_slab": 0.19, "straining_the_adsorbate": 0.1, "joining_the_two_in_those_shapes": -1.27}, "rVV10's_term_within_the_whole_eV": -0.3, "bader_charges_e": {"net_on_the_adsorbate's_atoms": 0.01, "at_its_closest_bonds_before_and_after": {"adsorbate H (which had bonds to 1 Si)": [-0.72, -0.78], "surface Al (which had bonds to 3 O)": [2.55, 2.55]}}, "dipole_of_the_free_adsorbate_debye": 0.62, "shift_of_the_vacuum_level_on_adsorption_eV": -0.57, "other_relaxed_structures": [{"binding": "Its C is near enough to the surface's Al for a long or partial bond.", "closest_bonds": ["adsorbate C (which had bonds to 3 H and 1 Si) to surface Al (which had bonds to 3 O), 2.40 Å"], "energy_from_the_same_zero_eV": -0.75}], "structure": {"about": "In Å, from the slab's nearest atom, with z along the outward normal.", "cell_ang": [[12.576, 0.0, 0.0], [-6.288, 10.891, 0.0], [0.0, 0.0, 28.0]], "adsorbate": ["Si -0.21 1.06 2.88", "H 0.01 -0.01 1.79", "C 0.00 0.02 4.41", "H -0.75 -0.78 4.46", "H -0.12 0.64 5.30", "H 0.98 -0.44 4.45", "C -1.93 1.71 2.69", "H -2.65 0.89 2.63", "H -2.04 2.32 1.80", "H -2.19 2.31 3.57", "C 1.12 2.33 2.69", "H 1.04 3.07 3.49", "H 2.11 1.87 2.74", "H 1.03 2.85 1.73"], "nearest_atoms_of_the_slab": ["Al 0.00 0.00 0.00", "O 0.68 4.07 -0.39", "O -2.19 3.59 -0.39", "O 2.29 2.05 -0.39", "O -2.91 0.97 -0.39", "O 1.55 -0.58 -0.41", "O -1.28 -1.05 -0.41", "O -0.27 1.64 -0.41", "Al -1.78 2.06 -1.27", "Al 3.60 3.11 -0.30", "Al 0.90 2.58 -1.55", "Al -4.49 1.56 -0.30", "Al -0.90 4.67 -0.34", "O -4.77 3.22 -0.39", "O 3.32 4.78 -0.39", "O 0.62 -3.00 -0.39", "Al 1.80 5.19 -1.26"]}}, "orbital_levels_from_the_vacuum_eV": {"about": "A thin slab's edges differ from a thick crystal's, and may be those of either face. An empty level within 1.2 eV of the vacuum is left out.", "r²SCAN+rVV10": {"clean_slab_over_the_whole_zone": {"highest_filled": -6.63, "lowest_empty": -1.29}, "free_adsorbate": {"highest_filled": -7.49}, "with_the_adsorbate_on_the_mesh": {"highest_filled": -6.05, "shares_of_those_on_the_adsorbate": [0.0]}}, "HSE06": {"clean_slab_over_the_whole_zone": {"highest_filled": -7.37}, "free_adsorbate": {"highest_filled": -8.15}, "with_the_adsorbate_on_the_mesh": {"highest_filled": -6.8, "shares_of_those_on_the_adsorbate": [0.0]}}}, "runs_below": "They are those on the slab with its adsorbate, and any that ran out of memory. The references' had like inputs, and are left out with their warnings. The first steps were stopped after six on purpose, which the DFT code can call a failure.", "run_times": ["relaxations with a learned potential, and not DFT (154 atoms): 42 s on one shared H100.", "search for poses with the learned potential PET-MAD-S 1.6.0 and D3 (154 atoms): 2,143 s on 16 vCPUs (AMD EPYC).", "r²SCAN+rVV10 first steps from several poses in the DFT code, 4 runs (154 atoms): 189 to 397 s each on 8 vCPUs (AMD EPYC).", "r²SCAN+rVV10 relaxation, 5 runs (154 atoms): 45 to 335 s each on 8 vCPUs (AMD EPYC, Intel Xeon).", "r²SCAN+rVV10 single point, 4 runs (154 atoms): 114 to 250 s each on 8 vCPUs (AMD EPYC).", "rev-vdW-DF2 and RPBE single points, 2 runs (154 atoms): 49 to 53 s each on 8 vCPUs (AMD EPYC).", "HSE06 single point, 2 runs (154 atoms): 13 to 19 s each on one H200.", "ωB97M-V single point, 2 runs (154 atoms): 17 to 18 s each on one H200."]}